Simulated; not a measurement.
{"formula": "Cr3TeI6Br", "space_group": "P3m1", "property": "refractive index and optical absorption", "method": {"name": "r²SCAN+U+rVV10 by independent particles, moved to HSE06's gap, without excitons, local fields, phonons or spin–orbit coupling", "program": "dft", "known_error": "We have no test on magnets, and in our tests on 54 other crystals with direct gaps over 1.2 eV, it missed the refractive index measured below the gap by 3% on average."}, "notes": ["Spin–orbit coupling, which is left out, narrows the band gap by an estimated 0.28 eV, and may move the onsets by as much.", "The onsets share the error of HSE06's gap. In our tests on 44 magnetic insulators of 3d metals, HSE06 missed the measured gap, mostly an edge of absorption, by 0.7 eV on average, and was usually too wide.", "The remaining notes are on the crystal's structure and ground state.", "In our tests on five chlorides and bromides, the gap in r²SCAN with a U was up to 1.5 eV too narrow.", "With spin–orbit coupling a gap in r²SCAN+U+rVV10 is usually too narrow, so it needn't be nearer the real one than the gap without.", "r²SCAN+U+rVV10 can choose the wrong magnetic order, or give one to a crystal that really has none."], "caution": "The crystal's structure or ground state is in some doubt; see the notes after the results.", "structure": {"cell": {"a": 7.874, "c": 6.477}, "sites": [["Cr", "3d", 0.1674, 0.8326, 0], ["Te", "1a", 0, 0, 0.2276], ["I", "3d", 0.4969, 0.5031, 0.2438], ["I", "3d", 0.8362, 0.1638, 0.7582], ["Br", "1b", "1/3", "2/3", 0.7789]], "relaxed_in": "r²SCAN+U+rVV10 (U = 1 eV on Cr)", "starting_structure": "a calculated one, made by putting other elements into a structure from the Materials Project or the Crystallography Open Database and relaxing it with the learned potential PET-OMat"}, "values": {"refractive_index_at_long_wavelengths": 2.66, "electronic_permittivity": 7.05, "refractive_index_at_589_nm": 3.27, "refractive_index_at_589_nm_by_polarisation": {"across c": 3.23, "along c": 3.37}, "birefringence_at_long_wavelengths": 0.128, "birefringence_at_589_nm": 0.136, "abbe_number": null, "onset_of_direct_absorption_at_1_per_μm_eV": 1.75, "onset_above_band_gap_eV": 0.36, "onset_of_direct_absorption_at_10_per_μm_eV": 1.93, "direct_absorption_at_589_nm_per_μm": 16, "efficiency_of_an_ideal_solar_cell_0.5_μm_thick_by_direct_absorption_percent": 21.0}, "ground_state": {"method": "r²SCAN+U+rVV10", "program": "dft", "energy_above_hull_meV_per_atom": 16, "magnetic_order": "ferromagnetic", "kind_of_order_is_decided_in_this_method": false}, "notes_on_the_results": {"notes": ["Every transition is moved up by 0.65 eV, which makes the least direct gap 1.73 eV, as in HSE06. The band gap in HSE06 is 1.38 eV, and without phonons nothing is absorbed between the two.", "The transition across r²SCAN+U+rVV10's least direct gap, at L, is forbidden or nearly so: its Kane energy 2|p|²/m is under 0.01 eV. The first transition at that point whose mean Kane energy is 1 eV or more lies 0.88 eV higher.", "The polarisations' onsets lie close together: their spread, from where one reaches 1 per μm to where all do, is 0.05 eV.", "Up to 9 eV, the mean ε₂, smoothed by 0.1 eV, has peaks of 6.4 at 2.4 eV, 5.1 at 3.5 eV and 6.7 at 4.5 eV.", "Light of 589 nm lies above the direct gap, so the index there is the real part of a complex one, which we haven't tested and which can change fast with the wavelength. The mean index doesn't rise from 656 nm to 486, where it is 3.46 and 2.86, so it has no Abbe number.", "Sunlight (AM1.5G) offers 33.5 mA/cm² above the band gap of 1.38 eV, of which a film 500 nm thick on a mirror, with no reflection at its front, absorbs 21.2 by direct transitions. With only the radiative loss of a perfect absorber with that gap, a film's efficiency would be 21.0%. With so indirect a gap a real film also absorbs with a phonon's help, as silicon does, and could be far more efficient.", "In a magnet one shift for all transitions is crude, and those within an ion's own shell, which colour many such crystals, are missing. Local fields would lower the index and the absorption most for light polarised perpendicular to its layers. In our tests on four layered semiconductors, that index less the one within the layers was 0.2 to 0.6 too high, so a large birefringence may be half the real one, and a small one many times too small or of the wrong sign. If p, d or f levels of Te and I form a band edge, spin–orbit coupling mixes them, which can brighten a weak or forbidden transition, though not one that parity forbids.", "The remaining notes are on the crystal's structure and ground state.", "The magnetic order is undecided, since the lowest states are too close to rank with confidence.", "The gap depends on the order: in r²SCAN+U+rVV10 and on the same k-points, another state, with opposed spins and no net moment, has a gap that is 0.16 eV wider."]}, "run_times": {"this_property": ["HSE06 single point with band energies (11 atoms, 36 k-points, bands at 5 k-points, spin-polarised): 3.4 min on 16 vCPUs (Intel Xeon).", "r²SCAN+U+rVV10 single point with independent-particle optics (11 atoms, 144 k-points, 164 bands, k·p interpolation between the k-points, spin-polarised): 92 s on 16 vCPUs (Intel Xeon).", "r²SCAN+U+rVV10 single point with independent-particle optics (11 atoms, 144 k-points, 1 k-point for the optics, 34 empty bands, spin-polarised): 90 s on 16 vCPUs (Intel Xeon).", "Together these used 1.7 vCPU-hours."]}}